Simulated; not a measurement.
{"formula": "Mg3ZrIr4", "space_group": "P4/mmm", "property": "optical response and colour of a metal", "method": {"name": "r²SCAN", "program": "dft", "known_error": "In our tests on 21 metals, its reflectance near 633 nm missed the measured one by 4 percentage points in the median, but by 19 to 28 in copper, TiN and AuAl₂, and in an earlier test by 38 in VN."}, "notes": ["The spectrum is that of independent particles, without local fields or spin–orbit coupling. The free electrons' damping isn't calculated, but taken as 0.1 eV. The transitions between bands are smeared by 0.1 eV, and their lifetimes, which would smooth peaks and dips, are left out.", "A reflectance is a flat surface's at normal incidence, and the colour is that of its mirror reflection in daylight. They and ε are means over polarisations. The film is free-standing and has that mean ε, and the sunlight is AM1.5G. The sphere is far smaller than the wavelength, and a value for a range is a mean over photon energy.", "The lowest plasmon is taken as the first energy at which ε₁ rises through zero with an ε₂ under 2, or under 5 if that zero is sharp. The strongest peak of energy loss can lie far higher. Over 8 eV ε₁ often grazes zero, so the plasmon can be many eV wide, and another zero could have counted. Its energy hasn't been tested against measurement."], "structure": {"cell": {"a": 4.441, "c": 6.274}, "sites": [["Mg", "1a", 0, 0, 0], ["Mg", "1b", 0, 0, 0.5], ["Mg", "1c", 0.5, 0.5, 0], ["Zr", "1d", 0.5, 0.5, 0.5], ["Ir", "4i", 0, 0.5, 0.2445]], "relaxed_in": "r²SCAN", "starting_structure": "a guess, made by putting other elements into another crystal's structure, and relaxing or resizing it with learned potentials"}, "values": {"unscreened_plasma_energy_of_free_electrons_eV": 6.25, "least_unscreened_plasma_energy_over_polarisations_eV": 6.13, "polarisation_of_plasmon_and_onset": "none, as they are those of the mean ε", "lowest_plasmon_eV": 15.84, "interband_onset_eV": null, "reflectance_percent": {"450 nm": 52, "550 nm": 61, "633 nm": 58, "650 nm": 57}, "permittivity_at_633_nm": {"ε1": -0.77, "ε2": 25}, "interband_ε2": {"0.5 eV": 30, "0.75 eV": 26, "1 eV": 17, "1.25 eV": 13, "1.5 eV": 13, "2 eV": 24, "3 eV": 12, "5 eV": 11}, "plasmonic_quality_−ε1/ε2_at_633_nm": 0.03, "colour_CIELAB": {"L*": 81, "a*": -2, "b*": 7, "C*": 7}, "sunlight_absorbed_by_an_opaque_piece_percent": 38, "daylight_through_a_10_nm_film_percent": 21, "width_of_hyperbolic_range_eV": 0.0, "absorption_of_a_small_sphere_in_water_um2_per_um3": {"400 to 700 nm": 16, "700 to 1350 nm": 7.0}, "mean_interband_ε2_from_800_to_2500_nm": 19}, "ground_state": {"method": "r²SCAN", "program": "dft", "energy_above_hull_meV_per_atom": 7, "magnetic_order": "none"}, "notes_on_the_results": {"notes": ["The free electrons' plasma energy is 6.25 eV (6.1 across c and 6.5 along c). The mean ε₁ first rises through zero at 1.50 eV, but with an ε₂ of 14 that is too damped to count as a plasmon. The lowest zero that is sharp, or has little loss, is the plasmon at 15.84 eV.", "Up to 8 eV, the mean ε₂ of the transitions between bands has local peaks of 25 at 1.9 eV and 12 at 4.6 eV. It is already over 1 at 0.3 eV, the lowest energy that is looked at, so no onset is given. A clear window, in which it stays under 1 just above the plasmon, is looked for only where the plasmon lies under 5 eV.", "At 633 nm, by axis, ε is −5.7 + 27i across c and 9.2 + 21i along c. Depending on the polarisation, it reflects 62% across c and 50% along c, a contrast of 13 points by the unrounded values.", "Between 0.5 and 5 eV, a small sphere of it in water absorbs with its most prominent peak at 1.51 eV, where its cross-section for each volume is 12 μm² per μm³ and ε is −4.1 + 8.0i for the polarisation that absorbs most. By 5 eV that cross-section has risen further, to 49. The sphere's plasmon needs ε₁ near −3.5 and a small ε₂.", "From 1.86 eV to 2.18 eV, ε₁ is negative for one polarisation and positive for another, and that is the widest of several such stretches. But to count as hyperbolic it has to be larger in size than ε₂ in both, and no such range is 0.05 eV wide. Within that stretch it comes nearest at 2.05 eV, where ε is −7.0 + 23i across c and 7.9 + 25i along c."]}, "run_times": {"this_property": ["r²SCAN single point with independent-particle optics (8 atoms, 490 k-points, 245-point k-mesh for the optics, 119 bands, k·p interpolation between the k-points): 66 s on 4 vCPUs (AMD EPYC)."]}}